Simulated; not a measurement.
{"material": "amorphous Fe₆₁Co₁₆B₁₂Si₁₁", "nominal_atomic_percent": {"B": 12.0, "Co": 16.0, "Fe": 61.0, "Si": 11.0}, "how_its_cells_were_made": "The learned potential PET-OMat-S 1.0 cooled 4 melts of about 100 atoms (starting temperature 2700 to 2800 K) at 73 to 78 K/ps, with its pressure corrected to DFT's, to 45% of their starting temperature, and then to 300 K in a few ps. VASP, in r²SCAN at one k-point, with collinear spin from a ferromagnetic start, then relaxed each glass's atoms and volume at 0 K. So fast a quench leaves more disorder than a real glass has, and the composition may really crystallise or unmix.", "cell": "Number 1 of 4. One cell's values scatter about the glass's.", "atoms_in_the_cell": {"B": 12, "Co": 16, "Fe": 61, "Si": 11}, "structure": {"method": "A learned potential's quench, relaxed in r²SCAN by VASP.", "cubic_cell_side_angstrom": 10.291, "positions_angstrom": {"B": [[7.73, 4.44, 1.37], [1.54, 5.55, 2.33], [3.78, 2.41, 0.04], [6.25, 2.7, 8.39], [0.88, 7.32, 5.71], [2.33, 0.13, 6.32], [6.28, 9.93, 5.56], [2.87, 5.49, 9.06], [10.05, 3.64, 3.05], [5.49, 3.1, 6.87], [7.2, 1.07, 5.41], [3.98, 2.21, 3.02]], "Co": [[4.41, 3.77, 8.89], [0.39, 1.88, 2.71], [6.06, 5.06, 2.32], [3.51, 5.84, 2.35], [8.31, 9.79, 4.67], [4.26, 7.25, 5.89], [4.3, 5.96, 0.16], [5.48, 9.51, 1.45], [7.25, 7.47, 8.46], [3.37, 8.11, 1.2], [6.0, 8.32, 4.5], [5.45, 8.69, 7.17], [6.28, 0.43, 3.49], [2.41, 1.74, 9.11], [6.45, 3.21, 0.16], [7.77, 9.19, 6.81]], "Fe": [[2.44, 1.61, 4.41], [7.46, 0.51, 0.76], [9.07, 7.32, 6.09], [8.37, 6.49, 1.84], [5.24, 2.01, 4.94], [7.53, 8.77, 2.66], [3.2, 10.22, 0.21], [9.57, 8.64, 1.31], [8.04, 1.86, 9.04], [1.16, 1.71, 6.61], [3.01, 7.79, 8.99], [4.1, 3.99, 4.0], [2.07, 3.73, 7.98], [0.62, 7.42, 8.04], [5.0, 1.43, 1.4], [9.83, 8.23, 3.88], [2.4, 6.18, 4.56], [6.39, 4.26, 4.96], [1.91, 9.03, 4.55], [9.28, 9.33, 8.92], [0.35, 2.91, 10.23], [1.45, 9.92, 2.35], [0.24, 0.55, 0.42], [9.47, 6.9, 9.99], [1.47, 9.88, 8.36], [2.37, 4.13, 0.32], [4.41, 4.76, 6.3], [6.03, 0.99, 7.1], [6.45, 2.77, 2.69], [3.59, 2.08, 6.79], [8.72, 2.53, 1.44], [10.29, 5.67, 3.96], [9.04, 0.97, 6.59], [4.17, 10.0, 5.4], [8.27, 4.38, 3.35], [0.19, 9.31, 6.36], [8.63, 4.25, 9.8], [2.39, 1.87, 1.53], [8.38, 2.01, 4.05], [3.86, 10.11, 7.99], [8.77, 5.84, 7.95], [7.55, 2.8, 6.52], [1.92, 3.74, 3.07], [10.25, 3.16, 5.06], [5.22, 1.24, 9.37], [1.68, 6.4, 0.36], [10.13, 4.86, 1.36], [6.68, 5.85, 10.19], [6.6, 6.54, 6.3], [0.43, 5.34, 6.39], [3.83, 8.07, 3.48], [5.19, 8.29, 9.72], [7.59, 6.6, 4.07], [9.66, 3.47, 7.58], [6.7, 4.65, 7.9], [1.39, 7.53, 2.48], [2.51, 5.98, 7.12], [4.34, 3.72, 1.53], [2.54, 8.39, 6.69], [3.81, 0.11, 2.99], [5.68, 7.25, 1.91]], "Si": [[0.52, 5.09, 9.06], [0.19, 0.6, 4.6], [6.89, 9.9, 8.81], [9.13, 0.25, 2.51], [2.2, 3.85, 5.57], [0.01, 1.36, 8.55], [1.2, 8.65, 0.06], [4.95, 6.38, 8.16], [7.46, 8.24, 0.35], [8.52, 4.92, 5.74], [5.13, 6.13, 4.15]]}}, "density": {"method": "The volume that VASP's r²SCAN gave after the learned potential's quench.", "known_error": "Against 31 measured amorphous metals it was 3% high on average, and its root-mean-square error in a change was 9%.", "g_per_cm3": 7.29}}